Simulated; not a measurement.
{"formula": "Sr2TaVO6", "space_group": "P2_1/c", "property": "refractive index and optical absorption", "method": {"name": "r²SCAN+U by independent particles, moved to HSE06's gap, without excitons, local fields, phonons or spin–orbit coupling", "program": "dft", "known_error": "We have no test on magnets, and in our tests on 54 other crystals with direct gaps over 1.2 eV, it missed the refractive index measured below the gap by 3% on average."}, "notes": ["HSE06 can hold up moments and open a false gap in a compound that is really a metal, as many with one d electron or a mixed valence are.", "The onsets share the error of HSE06's gap. In our tests on seven magnetic oxides of Ti or V, HSE06's gap was 0.9 to 2.2 eV wider than the measured one.", "The remaining notes are on the crystal's structure and ground state.", "The crystal's structure is within 0.1 Å of space group C2/m.", "In our tests on oxides, the gap in r²SCAN with a U missed measured ones by 0.5 eV on average, and was about as often too wide as too narrow.", "r²SCAN+U can choose the wrong magnetic order, or give one to a crystal that really has none."], "caution": "Some of these results are doubtful; see the notes after them.", "structure": {"cell": {"a": 5.644, "b": 5.622, "c": 9.671, "beta": 125.68}, "sites": [["Sr", "4e", 0.2485, 0.0012, 0.7503], ["Ta", "2a", 0, 0, 0], ["V", "2d", 0.5, 0, 0.5], ["O", "4e", 0.2201, 0.2531, 0.4769], ["O", "4e", 0.2293, 0.7488, 0.4781], ["O", "4e", 0.2937, 0.0007, 0.2504]], "relaxed_in": "r²SCAN+U (U = 1 eV on V)", "starting_structure": "a calculated one from the Alexandria database"}, "values": {"refractive_index_at_long_wavelengths": 2.13, "electronic_permittivity": 4.52, "refractive_index_at_589_nm": 2.22, "refractive_index_at_589_nm_by_polarisation": {"at 42° from b": 2.17, "at 43° from a": 2.23, "nearly perpendicular to the ab plane": 2.26}, "birefringence_at_long_wavelengths": 0.046, "birefringence_at_589_nm": 0.092, "abbe_number": null, "onset_of_direct_absorption_at_1_per_μm_eV": 2.9, "onset_above_band_gap_eV": 0.58, "onset_of_direct_absorption_at_10_per_μm_eV": 2.94, "direct_absorption_at_589_nm_per_μm": 0, "efficiency_of_an_ideal_solar_cell_0.5_μm_thick_by_direct_absorption_percent": 3.5}, "ground_state": {"method": "r²SCAN+U", "program": "dft", "energy_above_hull_meV_per_atom": 0, "magnetic_order": "antiferromagnetic"}, "notes_on_the_results": {"notes": ["Every transition is moved up by 1.40 eV, which makes the least direct gap 2.58 eV, as in HSE06. The band gap in HSE06 is 2.32 eV, and without phonons nothing is absorbed between the two. The calculated cell, of 40 atoms, is nearly 2 copies of a smaller one, whose bands it folds together, so the least direct gap here may be an indirect gap of that smaller cell.", "The transition across r²SCAN+U's least direct gap is forbidden or nearly so: its Kane energy 2|p|²/m is under 0.01 eV. The first transition at that point whose mean Kane energy is 1 eV or more lies 1.96 eV higher.", "Direct absorption that is under 1 per μm, but can still matter in a thick piece, begins at the least direct gap of 2.58 eV.", "Some polarisation reaches 1 per μm at 2.89 eV, and each has done so by 3.85 eV. But they don't all reach it at once until 4.40 eV.", "Up to 10 eV, the mean ε₂, smoothed by 0.1 eV, has 5 peaks, of which the lowest in energy and the most prominent are 2.5 at 3.0 eV, 1.8 at 3.9 eV, 3.4 at 4.6 eV and 6.9 at 7.4 eV.", "The mean index rises by 0.1132 from 656 to 486 nm, for an Abbe number of 10.8, which doesn't count, since the crystal absorbs at or near those wavelengths.", "Sunlight (AM1.5G) offers 8.7 mA/cm² above the band gap of 2.32 eV, of which a film 500 nm thick on a mirror, with no reflection at its front, absorbs 1.9 by direct transitions. With only the radiative loss of a perfect absorber with that gap, a film's efficiency would be 3.5%. That is as uncertain as the absorption near the edge.", "The shift exceeds the gap that it corrects, so the strength of the absorption near the edge is uncertain. Where that absorption is strong, the index is uncertain too, even at long wavelengths. In a magnet one shift for all transitions is crude, and those within an ion's own shell, which colour many such crystals, are missing. Its magnetic order, with its orbitals, has less symmetry than the given structure, and so adds to any difference between polarisations. Domains, or warmth, would average that part out.", "The remaining notes are on the crystal's structure and ground state.", "In its magnetic order, a distortion strains the crystal by up to 0.3% and shifts atoms by up to 0.07 Å, which is averaged out in the structure that is given."]}, "run_times": {"this_property": ["HSE06 single point with band energies (40 atoms, 16 k-points, bands at 1 k-point, spin-polarised): 2.1 min on 32 vCPUs (AMD EPYC).", "r²SCAN+U single point with independent-particle optics (40 atoms, 96 k-points, 355 bands, k·p interpolation between the k-points, spin-polarised): 5.5 min on 16 vCPUs (AMD EPYC).", "r²SCAN+U single point with independent-particle optics (40 atoms, 96 k-points, 1 k-point for the optics, 130 empty bands, spin-polarised): 2.3 min on 16 vCPUs (AMD EPYC).", "Together these used 3.2 vCPU-hours."]}}